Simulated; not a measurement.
{"formula": "Tl2BiInBr6", "space_group": "R3", "property": "effective masses", "method": {"name": "r²SCAN+rVV10 without spin–orbit coupling or phonons, as the bare bands' conductivity masses, averaged over each edge's carriers at 300 K", "program": "The DFT code and BoltzTraP2 26.3.1"}, "notes": ["A carrier's mass is the harmonic mean over directions.", "The distance to the next band is the least at one k-point, among the states within 0.1 eV of the edge.", "Spin–orbit coupling on its heavy atoms can change the masses markedly.", "Coordinates of k are in the reciprocal axes of the conventional cell.", "The remaining notes are on the crystal's structure and ground state.", "Without spin–orbit coupling, the gap in r²SCAN+rVV10 of a compound of Pb, Bi or Po can be far wider than the real one, as it is in PbTe and Bi₂Te₃.", "With spin–orbit coupling a gap in r²SCAN+rVV10 is usually too narrow, so it needn't be nearer the real one than the gap without."], "caution": "Some of these results are doubtful; see the notes after them.", "values": {"electron_mass_mₑ": 1.6, "electron_masses_by_direction_mₑ": {"in the ab plane": 2.4, "along c": 1.0}, "electron_density_of_states_mass_mₑ": 5.1, "effective_density_of_conduction_states_at_300_K_per_cm3": 2.9e+20, "conduction_bottom_at": "near k = (0.35, −0.19, 1.39)", "distance_to_the_next_conduction_band_eV": 0.11, "hole_mass_mₑ": 0.7, "hole_masses_by_direction_mₑ": {"in the ab plane": 0.63, "along c": 0.89}, "hole_density_of_states_mass_mₑ": 0.66, "effective_density_of_valence_states_at_300_K_per_cm3": 1.3e+19, "valence_top_at": "Γ", "distance_to_the_next_valence_band_eV": 1.1}, "structure": {"cell": {"a": 8.368, "c": 17.529}, "sites": [["Tl", "3a", 0, 0, 0], ["Tl", "3a", 0, 0, 0.4725], ["Bi", "3a", 0, 0, 0.7185], ["In", "3a", 0, 0, 0.2388], ["Br", "9b", 0, 0.399, 0.4653], ["Br", "9b", 0.0768, 0.6802, 0.2847]], "relaxed_in": "r²SCAN+rVV10", "starting_structure": "a calculated one from the Alexandria database"}, "ground_state": {"method": "r²SCAN+rVV10", "program": "dft", "energy_above_hull_meV_per_atom": 83, "magnetic_order": "none"}, "notes_on_the_results": {"notes": ["The remaining notes are on the crystal's structure and ground state.", "The crystal's relaxation moved far from the starting structure."], "on_the_method": {"known_error": "Spin–orbit coupling takes much of this crystal's gap, so these masses can be far off, which our tests don't cover."}}, "run_times": {"this_property": ["r²SCAN+rVV10 single point with band energies, 3 runs (10 atoms, 3×3×3 k-mesh): from 8 s (bands at 1 k-point) to 25 s (bands at 27 k-points) on 4 vCPUs (Intel Xeon), summing to 58 s.", "r²SCAN+rVV10 single point with band energies, 4 runs (10 atoms, 3×3×3 k-mesh): from 18 s (bands at 232 k-points) to 37 s (bands at 320 k-points) on 16 vCPUs (Intel Xeon), summing to 1.8 min.", "BoltzTraP2, band interpolation and Boltzmann transport (10 atoms, 4 bands, 509 irreducible k-points): 12 s on 4 vCPUs (AMD EPYC).", "Together these used 34 vCPU-minutes."]}}